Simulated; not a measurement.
{"formula": "LaSbSe", "space_group": "Imm2", "property": "plasma frequency and Fermi velocity", "method": {"name": "r²SCAN+rVV10", "program": "The DFT code and BoltzTraP2 26.3.1", "known_error": "In our tests on 28 metals, its plasma frequencies missed the measured ones by 13% in the median and were mostly too high, most of all in the magnets Fe and FeSn, at 1.7 and 2.6 times the measured."}, "caution": "Some of these results are doubtful; see the notes after them.", "values": {"plasma_frequency_eV": null, "rms_fermi_velocity_1e5_m_per_s": null, "resistivity_times_mean_free_path_1e-16_ohm_m2": null}, "structure": {"cell": {"a": 4.252, "b": 18.529, "c": 4.256}, "sites": [["La", "4d", 0, 0.149, 0], ["Sb", "2a", 0, 0, 0.498], ["Sb", "2b", 0, 0.5, 0.5138], ["Se", "4d", 0, 0.3142, 0.0005]], "relaxed_in": "r²SCAN+rVV10", "starting_structure": "a calculated one from the Alexandria database"}, "ground_state": {"method": "r²SCAN+rVV10", "program": "dft", "energy_above_hull_meV_per_atom": 20, "magnetic_order": "none"}, "notes_on_the_results": {"notes": ["The sums over the Fermi surface are at 300 K, without spin–orbit coupling. The plasma frequency is Drude's, unscreened. All electrons are taken to have one mean free path λ, which isn't calculated. Correlations that make electrons heavier are left out. The figures below failed a check, so they are only a guide, and aren't given as values.", "The plasma frequency is 2.41 eV along a, 2.16 along c and 0.19 along b, with a root mean square of 1.87. The root-mean-square velocity is 7.23 × 10⁵ m/s. On their own k-mesh, these sums have 0.072 states per eV and atom at the Fermi level.", "The resistivity times λ is 72.4 × 10⁻¹⁶ Ω m² along a, 86.3 along c and 5600 along b, with a harmonic mean of 117. A product of over 999 isn't given as a value, since it is only rough, and the k-mesh's noise can make it far too low.", "These figures aren't settled: between the two densest k-meshes that were used, the lowest, the middle and the highest plasma frequency differ by 0.02, 0.26 and 0.33 eV, and their root mean square by 13%.", "A plasma frequency under 0.2 eV may be mostly the k-mesh's noise.", "These figures fail our check of the slopes at some points, where the interpolated ones are about 10% too shallow.", "The remaining notes are on the crystal's structure and ground state.", "The crystal lies 20 meV per atom above another structure of this formula, one built by analogy with a form of CeSbSe, in space group P4/nmm.", "The ground state's bands, in r²SCAN+rVV10, touch or overlap only slightly, and that functional can close a real gap."]}, "run_times": {"this_property": ["r²SCAN+rVV10 single point with band energies (6 atoms, 128 k-points, bands at 98 k-points): 16 s on 4 vCPUs (AMD EPYC).", "r²SCAN+rVV10 single point with band energies, 15 runs (6 atoms, 128 k-points): from 11 s (bands at 229 k-points) to 2.9 min (bands at 2,116 k-points) on 16 vCPUs, summing to 11 min.", "BoltzTraP2, band interpolation and Boltzmann transport, 4 runs (6 atoms, 2 bands): from 3 s (98 irreducible k-points) to 16 s (1,533 irreducible k-points) on 4 vCPUs (AMD EPYC), summing to 29 s.", "BoltzTraP2, band interpolation and Boltzmann transport, 2 runs (6 atoms, 2 bands): 50 s (4,232 irreducible k-points) and 9.8 min (12,926 irreducible k-points) on 32 vCPUs (Intel Xeon).", "Together these used 8.6 vCPU-hours."]}}